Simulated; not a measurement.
{"material": "amorphous SiO₂/largely crystalline HfO₂ with an oxide layer of 50% Po and 50% Zr", "family": "dipole layers between amorphous silica and largely crystalline hafnia", "design": {"dopant": "Zr", "codopant": "Po", "share": 50}, "added_cations_1e14_per_cm2": {"Po": 3.63, "Zr": 3.63}, "method": "Learned potentials made this structure. NEP89 quenched the two films, and PET-MAD relaxed them, and then, with every mass set to 25 u, melted the middle of the stack at 5000 K, held it at 3200 K for 4.5 ps, cooled it to 1400 K in 9 ps and then to 100 K, and relaxed it. r²SCAN at 500 eV (PAW, Γ point, dipole correction) then relaxed it for up to 12 steps, towards 0.12 eV/Å. Atoms tagged 0 stayed where the potentials put them, and those tagged 2 moved as one body. The undoped stacks' and crystalline oxides' values were calculated beforehand in the DFT code, with the same PAW files. A threshold shift is the vacuum step of a blank, which is the same stack with a layer of HfO₂, less this stack's.", "check_against_measurements": "This method missed its check: for six elements, differences between mean shifts were 0.32 V off, where 0.25 was allowed and predicting no change gives 0.44. That supports a large change's direction, and not its size. The other quantities are unchecked. No measured shift was compared for Po. No measured shift was compared for Zr.", "limits": "There is no silicon channel, gate metal or fixed charge, and the layer was put at the interface by hand. The potentials have no explicit long-range electrostatics. PET-MAD's energies favour large dipoles more than r²SCAN's do, so it probably exaggerates differences between layers. The slab's free faces can set its gap. The melt's height is fixed by an assumed volume for each oxide, which the added thickness mostly repeats.", "note": "This is one small glass. Its step scatters from glass to glass by 0.6 to 1.2 V, depending on the layer, so only the mean of many is a prediction. A state's shares are as the DFT code divides it among the atoms, and another division would give other shares.", "zero_of_the_shifts": "The blank only adds HfO₂ to HfO₂, which should shift nothing, yet its vacuum step lies 0.26 ± 0.05 V from that of the stack with no layer, for an unknown cause. So the zero of these shifts is unsure by about that much, and those from the blank were mostly more negative than the measured ones.", "threshold_shift_of_all_cells_V": {"mean": -0.656, "standard_error": 0.065, "cells": 125, "mean_from_the_stack_with_no_layer": -0.385}, "r2SCAN": {"vacuum_step_hafnia_less_silica_eV": -0.538, "slab_gap_eV": 2.018, "highest_filled_state_shares": {"Si": 0.0, "O": 0.94, "Hf": 0.05, "Zr": 0.0, "Po": 0.0}, "lowest_empty_state_shares": {"Si": 0.02, "O": 0.46, "Hf": 0.01, "Zr": 0.01, "Po": 0.5}, "threshold_shift_V": -1.544, "largest_force_left_eV_per_angstrom": 0.072, "dopants": {"Po": {"effective_coordination_number": 3.48, "oxygen_bond_angstrom": 2.073, "share_of_its_oxygens_on_Si": 0.38, "share_of_its_oxygens_on_Hf": 0.46}, "Zr": {"effective_coordination_number": 5.22, "oxygen_bond_angstrom": 2.066, "share_of_its_oxygens_on_Si": 0.48, "share_of_its_oxygens_on_Hf": 0.52}}, "Si_O_Si_bridges": 39, "oxygens_on_one_Si": 18, "O_O_bonds": 0}, "structure_from_the_learned_potentials": {"cell_angstrom": [10.5, 10.5, 29.0], "elements": "Si Si Si O O Si O Si O O O O O Si O Si O Si O O O Si O O Si O O O O O Si Si Si O Si Si O Si O O O O Si O Si O O O O O Si Si O O O Si Si O O O Si O O Si O O O O O O O O Hf O O O Hf O O O O O O O O O O O Hf Hf O O O O Hf O Hf Hf Hf Hf Hf O O O O Hf O Hf O Hf Hf O O O O Hf O O Hf O Hf Hf Hf O O Hf Hf O Hf Hf O O O O Hf O O O O O O O O O Zr O Zr O Po Zr O O Zr O O Po O O O O O Po O O Po O O O", "tags": "100000100111101010100010000011111100110000011010001111111110111101101000122212212212222111111221112121211212122211211122211221112212212111221221111111111111111111111111", "positions_angstrom": [[6.578, 6.049, 17.074], [4.351, 6.326, 8.607], [2.448, 8.462, 7.758], [2.838, 4.144, 5.918], [7.627, 9.33, 5.06], [5.653, 1.527, 7.507], [3.036, 8.207, 14.442], [7.677, 0.293, 5.755], [6.146, 0.677, 6.188], [8.56, 5.532, 12.564], [3.033, 0.908, 13.327], [3.986, 6.356, 10.18], [5.624, 8.748, 15.3], [7.079, 5.138, 5.86], [5.005, 9.002, 10.212], [1.261, 4.443, 6.168], [2.234, 4.544, 10.306], [0.442, 7.311, 6.109], [5.16, 0.745, 8.812], [1.574, 8.473, 6.375], [0.241, 3.421, 5.367], [9.214, 2.897, 5.683], [8.197, 3.396, 10.939], [8.537, 1.519, 5.024], [8.112, 7.9, 5.69], [5.745, 7.101, 8.449], [7.882, 7.853, 7.311], [10.353, 6.924, 7.56], [6.298, 4.284, 12.582], [10.178, 1.89, 11.839], [0.144, 7.417, 9.091], [9.458, 2.459, 10.519], [5.666, 8.925, 11.708], [0.196, 5.974, 9.85], [7.291, 6.694, 8.3], [4.309, 4.074, 6.596], [6.813, 6.298, 15.483], [4.032, 0.882, 12.044], [3.362, 9.729, 8.106], [4.557, 2.524, 6.909], [8.149, 4.062, 5.299], [8.451, 0.153, 7.172], [8.473, 1.536, 8.041], [9.721, 8.315, 10.047], [4.172, 10.174, 9.45], [7.405, 5.312, 7.452], [1.502, 8.292, 9.057], [3.285, 7.091, 7.672], [7.002, 2.208, 8.111], [9.685, 7.836, 5.256], [1.818, 4.937, 15.837], [7.873, 4.072, 12.371], [7.86, 6.442, 9.771], [4.624, 2.368, 11.778], [5.254, 10.349, 12.387], [9.44, 1.665, 13.246], [2.979, 5.66, 11.246], [8.996, 1.27, 9.538], [4.642, 3.173, 14.284], [4.376, 4.826, 8.031], [4.827, 3.651, 12.746], [7.245, 8.635, 11.686], [3.8, 4.846, 12.401], [0.904, 4.578, 9.388], [0.984, 4.418, 7.787], [0.042, 3.321, 9.78], [10.366, 6.465, 18.45], [9.368, 2.627, 7.281], [5.285, 6.766, 17.776], [7.318, 6.586, 5.126], [1.026, 5.926, 5.53], [5.529, 4.662, 5.671], [1.217, 9.791, 19.872], [3.724, 6.334, 22.154], [6.211, 1.088, 23.913], [3.724, 9.834, 22.155], [6.219, 2.776, 19.733], [6.253, 6.334, 21.956], [1.006, 6.33, 21.977], [5.122, 4.484, 20.171], [6.21, 4.586, 23.91], [3.411, 1.08, 23.974], [4.638, 0.973, 16.214], [8.651, 8.082, 23.976], [0.965, 4.581, 23.933], [6.211, 8.091, 23.906], [8.98, 2.827, 22.162], [0.819, 9.552, 14.658], [6.464, 9.761, 19.878], [9.523, 10.172, 15.157], [7.749, 8.272, 20.091], [10.403, 4.609, 20.266], [2.034, 6.698, 12.026], [6.253, 9.841, 21.952], [2.262, 6.331, 23.556], [2.384, 4.33, 19.589], [1.29, 6.339, 19.88], [9.339, 4.642, 18.401], [10.098, 1.079, 22.456], [9.03, 0.926, 18.688], [7.504, 9.832, 23.541], [2.289, 1.201, 19.727], [1.007, 9.832, 21.976], [7.502, 0.744, 15.385], [1.792, 3.514, 14.958], [2.262, 2.83, 23.556], [2.582, 9.673, 18.267], [10.095, 4.579, 22.459], [4.479, 2.808, 18.32], [7.503, 6.332, 23.543], [2.262, 9.831, 23.557], [8.98, 9.83, 22.159], [7.905, 3.799, 19.387], [8.875, 3.705, 16.437], [6.255, 2.83, 21.953], [1.148, 2.832, 19.954], [10.434, 1.713, 14.515], [5.134, 9.836, 18.199], [7.503, 2.828, 23.542], [3.411, 8.081, 23.973], [4.842, 4.584, 22.437], [0.374, 2.529, 16.346], [9.029, 8.054, 18.698], [1.008, 2.826, 21.974], [3.726, 2.833, 22.157], [6.244, 10.184, 16.474], [3.734, 0.949, 18.304], [2.801, 6.449, 18.497], [4.841, 8.085, 22.435], [4.843, 1.084, 22.436], [10.203, 9.729, 18.537], [0.966, 8.083, 23.933], [8.649, 4.578, 23.974], [7.704, 9.693, 17.928], [10.096, 8.082, 22.458], [8.91, 0.151, 13.302], [10.323, 1.03, 20.349], [5.01, 8.317, 20.323], [0.967, 1.083, 23.933], [8.653, 1.078, 23.975], [7.562, 1.001, 20.046], [8.981, 6.331, 22.164], [3.41, 4.583, 23.971], [4.995, 1.019, 20.173], [8.638, 7.319, 11.354], [1.072, 6.184, 15.043], [3.831, 8.147, 18.775], [8.0, 6.29, 17.838], [7.038, 2.881, 15.997], [4.109, 4.824, 18.395], [2.356, 8.115, 20.25], [0.746, 4.475, 16.997], [3.254, 1.944, 15.04], [2.176, 1.701, 16.835], [5.046, 7.662, 12.545], [4.794, 7.106, 14.5], [9.73, 0.889, 16.732], [10.275, 2.667, 18.42], [10.389, 8.044, 20.347], [3.309, 0.368, 10.662], [7.025, 1.816, 17.744], [1.615, 8.582, 13.05], [10.051, 7.635, 13.127], [8.385, 2.94, 13.469], [9.492, 6.522, 14.801], [9.158, 8.25, 15.85], [3.332, 5.116, 16.316], [6.115, 4.482, 17.285]]}, "structure_after_r2SCAN": {"cell_angstrom": [10.5, 10.5, 29.0], "elements": "Si Si Si O O Si O Si O O O O O Si O Si O Si O O O Si O O Si O O O O O Si Si Si O Si Si O Si O O O O Si O Si O O O O O Si Si O O O Si Si O O O Si O O Si O O O O O O O O Hf O O O Hf O O O O O O O O O O O Hf Hf O O O O Hf O Hf Hf Hf Hf Hf O O O O Hf O Hf O Hf Hf O O O O Hf O O Hf O Hf Hf Hf O O Hf Hf O Hf Hf O O O O Hf O O O O O O O O O Zr O Zr O Po Zr O O Zr O O Po O O O O O Po O O Po O O O", "tags": "100000100111101010100010000011111100110000011010001111111110111101101000122212212212222111111221112121211212122211211122211221112212212111221221111111111111111111111111", "positions_angstrom": [[6.206, 5.836, 17.024], [4.351, 6.326, 8.607], [2.448, 8.462, 7.758], [2.838, 4.144, 5.918], [7.627, 9.33, 5.06], [5.653, 1.527, 7.507], [2.767, 8.105, 14.496], [7.677, 0.293, 5.755], [6.146, 0.677, 6.188], [8.363, 5.466, 12.572], [2.878, 0.759, 13.307], [3.977, 6.329, 10.179], [5.356, 8.574, 15.332], [7.079, 5.138, 5.86], [4.987, 8.992, 10.203], [1.261, 4.443, 6.168], [2.186, 4.554, 10.282], [0.442, 7.311, 6.109], [5.145, 0.759, 8.822], [1.574, 8.473, 6.375], [0.241, 3.421, 5.367], [9.214, 2.897, 5.683], [8.068, 3.378, 10.905], [8.537, 1.519, 5.024], [8.112, 7.9, 5.69], [5.745, 7.101, 8.449], [7.882, 7.853, 7.311], [10.353, 6.924, 7.56], [6.096, 4.208, 12.551], [10.036, 1.905, 11.873], [0.125, 7.427, 9.095], [9.371, 2.474, 10.526], [5.568, 8.891, 11.731], [0.15, 5.979, 9.842], [7.291, 6.694, 8.3], [4.309, 4.074, 6.596], [6.431, 6.067, 15.426], [3.904, 0.82, 12.042], [3.362, 9.729, 8.106], [4.557, 2.524, 6.909], [8.149, 4.062, 5.299], [8.451, 0.153, 7.172], [8.473, 1.536, 8.041], [9.684, 8.303, 10.067], [4.161, 10.17, 9.447], [7.405, 5.312, 7.452], [1.487, 8.293, 9.051], [3.285, 7.091, 7.672], [7.002, 2.208, 8.111], [9.685, 7.836, 5.256], [1.51, 4.744, 15.841], [7.672, 4.009, 12.341], [7.849, 6.403, 9.763], [4.395, 2.34, 11.771], [5.177, 10.346, 12.373], [9.194, 1.592, 13.204], [2.903, 5.688, 11.22], [8.983, 1.264, 9.539], [4.387, 3.094, 14.271], [4.376, 4.826, 8.031], [4.614, 3.606, 12.749], [7.135, 8.522, 11.752], [3.642, 4.856, 12.429], [0.851, 4.581, 9.381], [0.984, 4.418, 7.787], [-0.038, 3.356, 9.82], [10.0, 6.258, 18.426], [9.368, 2.627, 7.281], [4.916, 6.565, 17.714], [7.318, 6.586, 5.126], [1.026, 5.926, 5.53], [5.529, 4.662, 5.671], [0.839, 9.584, 19.878], [3.321, 6.116, 22.155], [5.808, 0.869, 23.914], [3.321, 9.615, 22.157], [5.837, 2.55, 19.762], [5.85, 6.116, 21.958], [0.603, 6.112, 21.979], [4.763, 4.274, 20.159], [5.807, 4.367, 23.912], [3.008, 0.862, 23.975], [4.365, 0.866, 16.18], [8.248, 7.864, 23.978], [0.562, 4.362, 23.935], [5.808, 7.872, 23.908], [8.577, 2.609, 22.163], [0.525, 9.502, 14.632], [6.078, 9.537, 19.894], [9.167, 10.066, 15.095], [7.36, 8.054, 20.083], [10.01, 4.397, 20.246], [1.974, 6.775, 11.936], [5.85, 9.623, 21.954], [1.86, 6.113, 23.558], [2.011, 4.104, 19.585], [0.906, 6.132, 19.887], [8.964, 4.432, 18.391], [9.695, 0.86, 22.458], [8.668, 0.722, 18.685], [7.101, 9.614, 23.542], [1.904, 1.007, 19.703], [0.604, 9.614, 21.977], [7.191, 0.539, 15.334], [1.487, 3.345, 14.935], [1.859, 2.611, 23.558], [2.203, 9.479, 18.267], [9.692, 4.36, 22.46], [4.132, 2.598, 18.32], [7.1, 6.113, 23.545], [1.859, 9.613, 23.559], [8.577, 9.612, 22.161], [7.52, 3.548, 19.322], [8.519, 3.499, 16.418], [5.852, 2.612, 21.955], [0.763, 2.628, 19.976], [10.11, 1.591, 14.525], [4.762, 9.644, 18.173], [7.1, 2.61, 23.544], [3.008, 7.863, 23.974], [4.439, 4.365, 22.439], [0.063, 2.336, 16.361], [8.656, 7.842, 18.712], [0.605, 2.607, 21.976], [3.323, 2.614, 22.159], [5.936, 10.036, 16.504], [3.363, 0.745, 18.315], [2.431, 6.226, 18.505], [4.438, 7.867, 22.436], [4.44, 0.865, 22.438], [9.827, 9.519, 18.542], [0.564, 7.864, 23.935], [8.246, 4.36, 23.976], [7.36, 9.482, 17.91], [9.693, 7.863, 22.46], [8.663, 0.08, 13.196], [9.938, 0.83, 20.339], [4.614, 8.109, 20.302], [0.564, 0.865, 23.935], [8.25, 0.86, 23.977], [7.182, 0.78, 20.027], [8.578, 6.112, 22.166], [3.007, 4.364, 23.973], [4.604, 0.803, 20.162], [8.58, 7.28, 11.351], [0.808, 6.019, 15.047], [3.446, 7.939, 18.756], [7.631, 6.092, 17.779], [6.694, 2.685, 16.011], [3.742, 4.607, 18.417], [1.97, 7.906, 20.226], [0.406, 4.292, 16.969], [2.996, 1.828, 15.036], [1.876, 1.514, 16.788], [4.85, 7.691, 12.574], [4.542, 6.996, 14.457], [9.413, 0.695, 16.721], [9.927, 2.469, 18.401], [10.006, 7.822, 20.338], [3.232, 0.303, 10.64], [6.659, 1.572, 17.696], [1.428, 8.566, 13.102], [9.936, 7.476, 13.11], [8.137, 2.858, 13.428], [9.285, 6.384, 14.748], [8.834, 8.103, 15.692], [3.02, 4.888, 16.326], [5.773, 4.258, 17.232]]}, "run_times": ["melt and quench of 2 cells with the learned potential PET-MAD, 64 runs (168 atoms): 2,238 to 5,325 s each on 4 vCPUs (AMD EPYC, Intel Xeon).", "r²SCAN relaxation, 127 runs (168 atoms): 553 to 5,381 s each on 16 vCPUs (AMD EPYC, Intel Xeon).", "HSE06 single point, 4 runs (168 atoms): 785 to 1,457 s each on 16 vCPUs (AMD EPYC, Intel Xeon)."]}